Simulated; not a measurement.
{"formula": "Ti3MnCo2", "space_group": "P4/mmm", "property": "orbital make-up of the electronic states", "method": {"name": "r²SCAN, with Löwdin's projections of the states", "program": "our DFT code", "known_error": "In our tests on 61 crystals, our DFT code and VASP agreed within 0.05 eV on a centre and 1 point on a share nine times in ten, but another choice of orbitals often changes a share by 10 to 60% of itself, and typically moves a centre by 0.1 eV, or by 0.3 for an early metal's d and 0.7 for a metal's p."}, "notes": ["Our DFT code projects the states on free atoms' orbitals, made orthogonal by Löwdin's method, and our own script averages over energy, so counts and shares are approximate.", "A shell's centre is the mean energy of the middle 80% of its filled states, over all its element's atoms, and its marks are the means around their 10% and 90% points. Its count includes its share of the bonds, so a formally empty shell has one too.", "Energies are from the Fermi level, and states are counted down to −12 eV, or −17 for Ti 3d. A shell may have gaps between its marks, so its centre is a mean and needn't be a level. Weight in a distant band can pull a mark far out, and the centre too.", "Densities of states are of both spins, and are converged to about 5%, except beside narrow peaks and in dips. Those at the Fermi level are averaged over about 0.1 eV, so beside a steep edge they take in its tail.", "The rest of the states lies in shells that aren't named, such as most elements' outer s, or in no orbital, as between the atoms. Most metals' empty p shells aren't projected on, so their neighbours' counts and shares take in part of that weight.", "The remaining notes are on the crystal's structure and ground state.", "r²SCAN puts the magnetic metals Cr, Fe and Co too low in energy beside many of their compounds, so one that has been made can seem unstable, most of all where that element is among its competing phases.", "r²SCAN can give a metal moments that are too large, or that the real one lacks, and can choose the wrong order."], "values": {"filled_shells": {"Ti 3d": {"electrons_per_atom": 2.9, "centre_eV": -2.11, "lower_mark_eV": -3.8, "upper_mark_eV": -0.7}, "Mn 3d": {"electrons_per_atom": 6.0, "centre_eV": -1.39, "lower_mark_eV": -2.9, "upper_mark_eV": -0.5}, "Co 3d": {"electrons_per_atom": 7.8, "centre_eV": -2.43, "lower_mark_eV": -3.8, "upper_mark_eV": -1.2}}, "states_at_the_fermi_level_per_eV_per_atom": 0.44, "mean_states_per_eV_per_atom_in_ranges_from_the_fermi_level": {"−1.5 to 0 eV": 1.18, "−0.3 to 0 eV": 0.52, "0 to 0.3 eV": 0.48, "0 to 1.5 eV": 0.91}, "shares_at_the_fermi_level_percent": {"Ti 3d": 48, "Co 3d": 16, "Mn 3d": 13, "the rest": 23}, "states_at_the_fermi_level_per_eV_per_atom_of_its_element": {"Ti 3d": 0.43, "Mn 3d": 0.34, "Co 3d": 0.21}}, "structure": {"cell": {"a": 2.973, "c": 8.926}, "sites": [["Ti", "1a", 0, 0, 0], ["Ti", "2g", 0, 0, 0.3395], ["Mn", "1d", 0.5, 0.5, 0.5], ["Co", "2h", 0.5, 0.5, 0.1646]], "relaxed_in": "r²SCAN", "starting_structure": "a calculated one from the Open Quantum Materials Database"}, "ground_state": {"method": "r²SCAN", "program": "our DFT code", "energy_above_hull_meV_per_atom": 2, "magnetic_order": "ferromagnetic"}, "notes_on_the_results": {"notes": ["Within 1.5 eV of the Fermi level the density of states, per eV and atom and averaged over about 0.1 eV, is highest (2.03) at −1.35 eV. Within 1.5 eV of the Fermi level it is lowest (0.44) at the Fermi level."]}, "run_times": {"this_property": ["Our DFT code, r²SCAN single point with density of states (6 atoms, 576 k-points, 3,872-point k-mesh for the density of states, spin-polarised): 28 s on 16 vCPUs (AMD EPYC)."]}}